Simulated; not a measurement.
{"formula": "Ag6GaAl", "space_group": "R-3", "property": "Bader charges", "method": {"name": "r²SCAN, with Bader's analysis of the density", "program": "our DFT code", "known_error": "In our tests on over 100 crystals, our DFT code's and VASP's mean charges of an element differed by 0.01 e in the median, and by about 0.3 e at most, in perchlorates, where our DFT code's match a calculation with all the electrons."}, "notes": ["A Bader charge is not an oxidation state: in a salt it's usually smaller, and in an alloy it also counts how the atoms share the space.", "Our own script averages the atoms' charges, and gives any maximum of the density on a bond between two like atoms of a non-metal or metalloid to those atoms.", "Electrons between the atoms, as in an electride, count as an atom's unless the density has a maximum there."], "structure": {"cell": {"a": 7.498, "c": 8.643}, "sites": [["Ag", "18f", 0.0007, 0.3059, 0.2508], ["Ga", "3a", 0, 0, 0], ["Al", "3b", 0, 0, 0.5]], "relaxed_in": "r²SCAN", "starting_structure": "a calculated one from the Alexandria database"}, "values": {"mean_charges_e": {"Ag": -0.24, "Ga": 0.31, "Al": 1.13}, "mean_basin_volumes_Å3": {"Ag": 18.7, "Ga": 16.1, "Al": 12.2}}, "ground_state": {"method": "r²SCAN", "program": "our DFT code", "energy_above_hull_meV_per_atom": 79, "magnetic_order": "none"}, "run_times": {"this_property": ["Our DFT code, r²SCAN single point with Bader charges (8 atoms, 648 k-points): 64 s on 4 vCPUs (Intel Xeon)."]}}